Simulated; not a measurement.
{"formula": "ZnInGaSe2S2", "space_group": "P1", "property": "electric field gradients and quadrupole couplings", "method": {"name": "r²SCAN", "program": "dft", "known_error": "In our tests on 74 crystals, 83 quadrupole couplings of various elements lay typically 10% from the measured ones, and within 25% four times in five, though small ones can be far off."}, "notes": ["The gradients are for atoms at rest. Vzz is the tensor's principal value of largest size. A coupling is the size of eQVzz/h, for the isotope's tabulated quadrupole moment Q (Stone, IAEA, INDC(NDS)-0833, 2021). A site's number counts its element's sites in the structure's order.", "Spin–orbit coupling is left out, which can move the gradients at and beside In. In our tests it moved some heavy elements' by next to nothing, and Bi's in Bi₂Se₃ by over half.", "The remaining notes are on the crystal's structure and ground state.", "The gap in r²SCAN is typically 20 to 30% too narrow, by our tests."], "values": {"sites": {"Zn": {"Vzz_1e21_V_per_m2": -0.73, "asymmetry": 0.77, "isotope": "67Zn", "quadrupole_coupling_size_MHz": 2.16, "highest_NQR_line_MHz": 0.593}, "In": {"Vzz_1e21_V_per_m2": 1.34, "asymmetry": 0.16, "isotope": "115In", "quadrupole_coupling_size_MHz": 25.1, "highest_NQR_line_MHz": 4.17}, "Ga": {"Vzz_1e21_V_per_m2": 0.99, "asymmetry": 0.7, "Vzz_axis": "at 82° to its shortest bond (to S)", "isotope": "69Ga", "quadrupole_coupling_size_MHz": 4.08, "highest_NQR_line_MHz": 2.2}, "Se1": {"Vzz_1e21_V_per_m2": -19.9, "asymmetry": 0.4}, "Se2": {"Vzz_1e21_V_per_m2": -19.4, "asymmetry": 0.41}, "S1": {"Vzz_1e21_V_per_m2": -9.96, "asymmetry": 0.42, "isotope": "33S", "quadrupole_coupling_size_MHz": 16.7, "highest_NQR_line_MHz": 8.6}, "S2": {"Vzz_1e21_V_per_m2": -9.73, "asymmetry": 0.41, "isotope": "33S", "quadrupole_coupling_size_MHz": 16.3, "highest_NQR_line_MHz": 8.4}}}, "structure": {"cell": {"a": 5.618, "b": 5.656, "c": 6.658, "alpha": 114.23, "beta": 114.97, "gamma": 89.98}, "sites": [["Zn", "1a", 0, 0, 0], ["In", "1a", 0.5018, 0.4853, 0.0034], ["Ga", "1a", 0.7405, 0.2395, 0.5017], ["Se", "1a", 0.105, 0.6187, 0.7214], ["Se", "1a", 0.908, 0.8835, 0.2814], ["S", "1a", 0.3744, 0.3546, 0.2646], ["S", "1a", 0.631, 0.1053, 0.7386]], "relaxed_in": "r²SCAN", "starting_structure": "a calculated one from the Open Quantum Materials Database"}, "ground_state": {"method": "r²SCAN", "program": "dft", "energy_above_hull_meV_per_atom": 18, "magnetic_order": "none"}, "notes_on_the_results": {"notes": ["By Löwdin's projections, Ga's p orbital along the axis of Vzz holds 0.58 electrons, and the two across it 0.56 each on average. These counts move charge from anions to cations, so they compare only between sites with like neighbours, and to about 0.03 electron. In our tests an imbalance of under 0.2 electron followed the gradient poorly."]}, "run_times": {"this_property": ["r²SCAN single point with electric field gradients (7 atoms, 280 k-points): 11 s on 16 vCPUs (AMD EPYC).", "r²SCAN single point (7 atoms, 280 k-points): 17 s on 16 vCPUs (AMD EPYC).", "Together these used 7.5 vCPU-minutes."]}}